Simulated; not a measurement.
{"formula": "Rb2NpO2Cl4", "space_group": "C2/m", "property": "magnetic ordering temperature, exchange couplings and magnons", "method": {"name": "r²SCAN+U (U = 1 eV on Np) fit to collinear orders' energies, with a classical Monte Carlo", "program": "The DFT code and UppASD 6.0.2", "known_error": "Our tests had too few crystals with such spins to give its error."}, "notes": ["These values belong to the calculated collinear order, which may well not be the real one, and another order would have others.", "The couplings are from the energies of collinear orders, with the relaxed crystal held. 14 runs were made, in cells of up to 36 atoms. The k-meshes have 9 to 24 points.", "The Curie–Weiss temperature is much rougher than an ordering temperature, and can have the wrong sign where couplings compete.", "With the same couplings, quantum spins S would have mean-field and Curie–Weiss temperatures (S + 1)/S times as large as these classical ones.", "With a U the couplings and magnons may still be too strong. Classical spins order too low, which can hide that in the temperature.", "The remaining notes are on the crystal's structure and ground state.", "The ground state's moments on neptunium are the spins alone, without the orbital moments that spin–orbit coupling brings. The real moments on neptunium, and their order, may be quite different, or they may vanish.", "With spin–orbit coupling a gap in r²SCAN+U is usually too narrow, so it needn't be nearer the real one than the gap without.", "r²SCAN+U can choose the wrong magnetic order, or give one to a crystal that really has none."], "caution": "Some of these results are doubtful; see the notes after them.", "values": {"curie_temperature_K": null}, "structure": {"cell": {"a": 11.501, "b": 7.557, "c": 5.614, "beta": 99.39}, "sites": [["Rb", "4i", 0.3362, 0, 0.6865], ["Np", "2a", 0, 0, 0], ["O", "4i", 0.1188, 0, 0.2397], ["Cl", "8j", 0.1054, 0.2566, 0.7887]], "relaxed_in": "r²SCAN+U (U = 1 eV on Np)", "starting_structure": "a calculated one, made by putting other elements into a structure from the Materials Project or the Crystallography Open Database and relaxing it with the learned potential PET-OMat"}, "ground_state": {"method": "r²SCAN+U", "program": "dft", "energy_above_hull_meV_per_atom": 0, "magnetic_order": "ferromagnetic", "kind_of_order_is_decided_in_this_method": false}, "notes_on_the_results": {"notes": ["Because of the f moments of Np, none of the figures below is given as a value.", "They are fitted to E = −Σ J e·e over pairs of unit vectors, so a positive J favours parallel spins. There are 4 couplings, out to 8.3 Å, which take in those of longer bonds. The fit misses the energies by 0.00 meV per spin, where those energies span 0.14 meV per spin. The spins are Np 1.0 μB, by the orders' net moments. Spin–orbit coupling is left out, and the functional describes the f moments of Np badly, so what follows may be far from the truth. One of the orders lies 0.14 meV per spin below the calculated order.", "The chief couplings in meV, each with the first atom's number of such neighbours: Np–Np 0.00 (2 at 5.61 Å), −0.01 (4 at 6.88 Å), −0.06 (2 at 7.56 Å), 0.00 (4 at 8.27 Å).", "All of one atom's couplings add up to: Np −0.16 meV.", "Cooled in UppASD, the model ends in a spiral or canted state, 0.14 meV per spin below this order. In that state the Np–Np pairs at 6.88 Å that are parallel in this order have a mean cosine of −0.07, and the Np–Np pairs at 7.56 Å that are parallel in this order have a mean cosine of −0.99.", "In a classical Monte Carlo (UppASD) the cooled state orders at 0.10 K, against 0.48 K in mean field. That state isn't the collinear order that was calculated. In two directions or three the order has next to no stiffness against a slow twist, since its couplings are weak there, or cancel. The Monte Carlo's figure then rests on what little holds the order together, and on the shape of the sample that was simulated, so it isn't given as a value. Whether and where the real crystal orders would also depend on quantum fluctuations and on the anisotropy, which is left out. The Curie–Weiss temperature is −0.60 K for these classical spins.", "The remaining notes are on the crystal's structure and ground state.", "The magnetic order is undecided, since the lowest states are too close to rank with confidence.", "The gap depends on the order: in r²SCAN+U and on the same k-points, another state, with opposed spins and no net moment, has a gap that is 0.07 eV wider."]}, "run_times": {"this_property": ["r²SCAN+U single point, 8 runs (spin-polarised): from 24 s (18 atoms, 18 k-points) to 68 s (36 atoms, 12 k-points) on 16 vCPUs (Intel Xeon), summing to 5.2 min.", "r²SCAN+U single point, 6 runs (18 atoms, spin-polarised): from 49 s (18 k-points) to 96 s (24 k-points) on 4 vCPUs (Intel Xeon), summing to 6.8 min.", "UppASD, classical Heisenberg Monte Carlo temperature scan with the model's ground state (1 spin and 6 couplings per cell, supercells of some thousands of spins): 40 s on 16 vCPUs (AMD EPYC).", "Together these used 2.0 vCPU-hours."]}}